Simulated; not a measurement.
{"formula": "RuRh4", "space_group": "I4/m", "property": "orbital make-up of the electronic states", "method": {"name": "r²SCAN, with Löwdin's projections of the states", "program": "our DFT code", "known_error": "In our tests on 61 crystals, our DFT code and VASP agreed within 0.05 eV on a centre and 1 point on a share nine times in ten, but another choice of orbitals often changes a share by 10 to 60% of itself, and typically moves a centre by 0.1 eV, or by 0.3 for an early metal's d and 0.7 for a metal's p."}, "notes": ["Our DFT code projects the states on free atoms' orbitals, made orthogonal by Löwdin's method, and our own script averages over energy, so counts and shares are approximate.", "A shell's centre is the mean energy of the middle 80% of its filled states, over all its element's atoms, and its marks are the means around their 10% and 90% points. Its count includes its share of the bonds, so a formally empty shell has one too.", "Energies are from the Fermi level, and states are counted down to −12 eV. A shell may have gaps between its marks, so its centre is a mean and needn't be a level. Weight in a distant band can pull a mark far out, and the centre too.", "Densities of states are of both spins, and are converged to about 5%, except beside narrow peaks and in dips. Those at the Fermi level are averaged over about 0.1 eV, so beside a steep edge they take in its tail.", "The rest of the states lies in shells that aren't named, such as most elements' outer s, or in no orbital, as between the atoms. Most metals' empty p shells aren't projected on, so their neighbours' counts and shares take in part of that weight."], "structure": {"cell": {"a": 6.003, "c": 3.792}, "sites": [["Ru", "2a", 0, 0, 0], ["Rh", "8h", 0.2018, 0.3977, 0]], "relaxed_in": "r²SCAN", "starting_structure": "a calculated one from the Alexandria database"}, "values": {"filled_shells": {"Ru 4d": {"electrons_per_atom": 7.1, "centre_eV": -3.04, "lower_mark_eV": -5.6, "upper_mark_eV": -0.6}, "Rh 4d": {"electrons_per_atom": 8.1, "centre_eV": -3.21, "lower_mark_eV": -5.6, "upper_mark_eV": -0.8}}, "states_at_the_fermi_level_per_eV_per_atom": 1.22, "mean_states_per_eV_per_atom_in_ranges_from_the_fermi_level": {"−1.5 to 0 eV": 1.22, "−0.3 to 0 eV": 1.11, "0 to 0.3 eV": 1.25, "0 to 1.5 eV": 1.16}, "shares_at_the_fermi_level_percent": {"Rh 4d": 75, "Ru 4d": 21, "the rest": 5}, "states_at_the_fermi_level_per_eV_per_atom_of_its_element": {"Ru 4d": 1.26, "Rh 4d": 1.14}}, "ground_state": {"method": "r²SCAN", "program": "our DFT code", "energy_above_hull_meV_per_atom": 19, "magnetic_order": "none"}, "notes_on_the_results": {"notes": ["Within 1.5 eV of the Fermi level the density of states, per eV and atom and averaged over about 0.1 eV, is highest (1.63) at +0.65 eV. Within 1.5 eV of the Fermi level it is lowest (0.21) at the upper end of that range."]}, "run_times": {"this_property": ["Our DFT code, r²SCAN single point with density of states (5 atoms, 11×11×11 k-mesh, 20×20×20 k-mesh for the density of states): 23 s on 16 vCPUs (Intel Xeon)."]}}